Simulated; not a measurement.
{"series": "Scattering at Pt2Al3(01-12), with adsorbed oxygen", "what_changes": "its amount", "about": "These values are gathered from the members' own records, and the series may have further members that aren't given here. A pair of members is compared in the methods that have both. The methods disagree on it if two put it in opposite orders, each by more than any stated margin, and it's otherwise too close to tell if one is within that margin. Signs are counted likewise. A percentage is null where the mean size is within the margin. Agreement between methods doesn't show that they're right.", "quantities": [{"quantity": "drift_lost", "methods_and_checks": ["Plane-wave PAW DFT in the DFT code gave the probabilities with which the face reflects each Bloch state at the Fermi level of a half-infinite crystal into each other one. Boltzmann's equation then gave what that costs a current along the face, with the crystal's own band velocities and one mean free path for all states. Nothing is fitted. Structures were relaxed in r²SCAN (with rVV10 under a sheet), in cells about 1 nm wide, but for steps and ordered layers. A learned potential first relaxed any defects and roughness, and annealed or melted any cover that was laid at random, which may have ordered. All methods share those structures. Faces and their endings were chosen by their geometry, and not by their energies. drift_lost is 0 for a face that keeps every electron's velocity along it, and 1 for a diffuse one, and it passes 1 where electrons are turned back. One minus it is the specularity that gives a thick film the same resistivity under Fuchs' boundary condition on this crystal's own Fermi surface. That isn't the one that the free-electron formula would fit, nor the share that keeps its wavevector. The added resistivity times the thickness is for one such face on a film that is much thicker than the mean free path, and doesn't depend on that path. Both are means over the current's directions in the face, unless one is named. A point defect's cross-section is the rise in drift_lost over the flat bare face's, times the area for each defect. The atoms are frozen. Left out are roughness on scales beyond the cell, any conduction by surface states or by a covering layer itself, collisions while an electron lingers at the face, and a thin film's own quantised bands. This method missed its lab check. The main method differed from 14 measured rises in resistivity of thin single-crystal films, of 6 elemental metals, by a factor of 1.8 on average (all too low), with a guessed roughness or cover and the other face diffuse. In the one magnet it was over fourfold too low. It differed from 12 measured effects of covering or roughening a face by a factor of 2.0 on average, and on differences between one metal's covers did hardly better than predicting none. Nearly all of those measurements are from one laboratory. No compound has a firm check. Earlier calculations of scattering at faces missed too. For adsorbates in eight small cells, a cutoff of 570 eV, a thicker slab and a denser self-consistent mesh each moved drift_lost by at most 1.5%, four times the summed k-points by at most 3% (but one bare face's by 7%), and a deeper and finer relaxation by at most 6%. Cells 1.5 times as wide moved it by at most 3% for four rough faces and by +13% for an oxidised one, and raised four lone adsorbates' cross-sections by 0 to 23%. A smearing of 0.2 eV can itself change a face's reflections. Quantum wave packets, in tight-binding models fitted to DFT, were run on wide unrelaxed films 4 to 10 nm thick, with a lifetime of 15 fs. Their rise over the bulk's resistivity was the following multiple of this model's for the same finite film: 1.07 to 1.4 for rough Cu(111) and Cu(100), 1.4 to 1.6 for rough Rh(111), 1.6 to 2.4 for rough Mo(100), 0.8 to 0.9 for flat Cu(111), 1.2 to 1.3 for flat Rh(111), and 1.6 to 1.9 for flat Mo(100). On flat Cu(100) they gave a rise of 2 to 4%, where this model gives under 0.5%."], "members": [{"member": "flat and bare", "r²SCAN": 0.518, "PBEsol": 0.516, "LAK": 0.524, "PBEsol+SOC": 0.544}, {"member": "one adsorbed O in the cell", "note": "It has one in each 151 Å².", "r²SCAN": 0.61, "PBEsol": 0.607, "LAK": 0.615, "PBEsol+SOC": 0.632}, {"member": "about 8 O atoms on each nm², laid at random and annealed", "r²SCAN": 0.858, "PBEsol": 0.857, "LAK": 0.863, "PBEsol+SOC": 0.847}, {"member": "about 16 O atoms on each nm², laid at random and annealed", "r²SCAN": 0.882, "PBEsol": 0.883, "LAK": 0.89, "PBEsol+SOC": 0.871}], "agreement": {"margin": 0.02, "all methods": {"on_each_member's_sign": {"agree": 4, "disagree": 0}, "on_each_pair's_order": {"agree": 6, "disagree": 0}}, "PBEsol against r²SCAN": {"on_each_member's_sign": {"agree": 4, "disagree": 0}, "on_each_pair's_order": {"agree": 6, "disagree": 0}, "mean_difference": -0.00125, "mean_absolute_difference_as_percent_of_the_mean_size": 0.2, "mean_absolute_difference_in_changes_between_members_as_percent_of_their_mean_size": 1.0}, "LAK against r²SCAN": {"on_each_member's_sign": {"agree": 4, "disagree": 0}, "on_each_pair's_order": {"agree": 6, "disagree": 0}, "mean_difference": 0.006, "mean_absolute_difference_as_percent_of_the_mean_size": 0.8, "mean_absolute_difference_in_changes_between_members_as_percent_of_their_mean_size": 0.7}, "PBEsol+SOC against r²SCAN": {"on_each_member's_sign": {"agree": 4, "disagree": 0}, "on_each_pair's_order": {"agree": 6, "disagree": 0}, "mean_difference": 0.0065, "mean_absolute_difference_as_percent_of_the_mean_size": 2.4, "mean_absolute_difference_in_changes_between_members_as_percent_of_their_mean_size": 10.7}}}]}